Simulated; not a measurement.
{"material": "amorphous SiO₂/largely crystalline HfO₂ with an oxide layer of 75% La and 25% Sn", "family": "dipole layers between amorphous silica and largely crystalline hafnia", "design": {"dopant": "Sn", "codopant": "La", "share": 75}, "added_cations_1e14_per_cm2": {"La": 5.44, "Sn": 1.81}, "method": "Learned potentials made this structure. NEP89 quenched the two films, and PET-MAD relaxed them, and then, with every mass set to 25 u, melted the middle of the stack at 5000 K, held it at 3200 K for 4.5 ps, cooled it to 1400 K in 9 ps and then to 100 K, and relaxed it. r²SCAN at 500 eV (PAW, Γ point, dipole correction) then relaxed it for up to 12 steps, towards 0.12 eV/Å. Atoms tagged 0 stayed where the potentials put them, and those tagged 2 moved as one body. The undoped stacks' and crystalline oxides' values were calculated beforehand in the DFT code, with the same PAW files. A threshold shift is the vacuum step of a blank, which is the same stack with a layer of HfO₂, less this stack's.", "check_against_measurements": "This method missed its check: for six elements, differences between mean shifts were 0.32 V off, where 0.25 was allowed and predicting no change gives 0.44. That supports a large change's direction, and not its size. The other quantities are unchecked. No measured shift was compared for Sn.", "limits": "There is no silicon channel, gate metal or fixed charge, and the layer was put at the interface by hand. The potentials have no explicit long-range electrostatics. PET-MAD's energies favour large dipoles more than r²SCAN's do, so it probably exaggerates differences between layers. The slab's free faces can set its gap. The melt's height is fixed by an assumed volume for each oxide, which the added thickness mostly repeats.", "note": "This is one small glass. Its step scatters from glass to glass by 0.6 to 1.2 V, depending on the layer, so only the mean of many is a prediction. A state's shares are as the DFT code divides it among the atoms, and another division would give other shares.", "zero_of_the_shifts": "The blank only adds HfO₂ to HfO₂, which should shift nothing, yet its vacuum step lies 0.26 ± 0.05 V from that of the stack with no layer, for an unknown cause. So the zero of these shifts is unsure by about that much, and those from the blank were mostly more negative than the measured ones.", "threshold_shift_of_all_cells_V": {"mean": -0.511, "standard_error": 0.065, "cells": 123, "mean_from_the_stack_with_no_layer": -0.237}, "r2SCAN": {"vacuum_step_hafnia_less_silica_eV": -1.832, "slab_gap_eV": 3.418, "highest_filled_state_shares": {"Si": 0.03, "O": 0.94, "Hf": 0.0, "La": 0.03, "Sn": 0.0}, "lowest_empty_state_shares": {"Si": 0.02, "O": 0.55, "Hf": 0.07, "La": 0.09, "Sn": 0.26}, "threshold_shift_V": 0.138, "largest_force_left_eV_per_angstrom": 0.086, "dopants": {"La": {"effective_coordination_number": 4.92, "oxygen_bond_angstrom": 2.43, "share_of_its_oxygens_on_Si": 0.67, "share_of_its_oxygens_on_Hf": 0.3}, "Sn": {"effective_coordination_number": 4.75, "oxygen_bond_angstrom": 2.02, "share_of_its_oxygens_on_Si": 0.3, "share_of_its_oxygens_on_Hf": 0.5}}, "Si_O_Si_bridges": 39, "oxygens_on_one_Si": 18, "O_O_bonds": 0}, "structure_from_the_learned_potentials": {"cell_angstrom": [10.5, 10.5, 30.0], "elements": "Si O O O O O Si O O O O O Si Si O Si O O O Si O O O Si O Si Si Si O O Si Si O Si Si Si O O O Si Si O Si O O Si O O O O O Si O Si O O O O Si O Si O Si O O O O O O O O O O O O O O O Hf Hf O O O O O Hf Hf Hf Hf O O O O O O O Hf O Hf Hf O Hf O Hf Hf O O O O O Hf O O O O O O Hf O O O Hf O O Hf Hf O Hf O O Hf O Hf Hf O Hf O O O O O O Hf Hf La Sn La O O O La O O O Sn O O O O O La O La La O", "tags": "110111110011111110000100100001110110001000001000001010101010001011100111111222121221212111212211212222212221112112122112121111122212212211122211111111111111111111111", "positions_angstrom": [[0.612, 1.633, 11.997], [10.479, 6.389, 13.193], [5.498, 1.942, 8.021], [3.628, 7.844, 10.152], [4.762, 2.79, 12.206], [2.201, 5.927, 10.991], [2.503, 6.74, 9.661], [6.961, 4.112, 11.445], [8.62, 5.064, 6.921], [3.021, 6.167, 8.228], [3.412, 5.621, 16.955], [4.008, 0.245, 12.447], [4.705, 9.52, 13.25], [7.859, 4.934, 15.653], [10.437, 2.699, 13.006], [5.175, 7.782, 10.666], [3.49, 8.795, 14.095], [2.45, 4.68, 6.018], [6.457, 4.384, 8.25], [3.416, 8.642, 6.482], [3.221, 0.674, 7.661], [8.099, 5.764, 9.554], [1.993, 8.897, 7.278], [6.089, 3.212, 7.199], [8.21, 6.202, 14.636], [8.752, 9.887, 7.543], [2.376, 6.126, 6.713], [6.188, 8.374, 8.033], [5.011, 3.895, 6.195], [3.858, 1.449, 10.093], [6.426, 2.709, 12.105], [3.733, 1.655, 11.695], [9.232, 0.253, 6.244], [7.231, 5.595, 10.937], [8.837, 2.087, 15.972], [0.744, 7.982, 7.805], [3.233, 3.182, 8.014], [9.786, 8.64, 7.716], [1.116, 7.598, 9.346], [7.53, 5.58, 8.037], [8.826, 3.444, 6.822], [0.48, 1.343, 7.861], [0.002, 1.269, 6.302], [3.533, 9.895, 5.452], [2.452, 2.767, 16.118], [3.462, 3.5, 6.414], [7.404, 2.807, 6.351], [4.726, 8.61, 7.416], [8.807, 0.345, 8.863], [3.287, 2.171, 5.508], [6.105, 9.863, 13.972], [3.953, 1.818, 8.563], [4.14, 9.949, 18.566], [2.821, 0.724, 6.055], [4.841, 0.814, 16.47], [9.991, 2.781, 5.895], [2.694, 6.221, 14.169], [9.069, 2.975, 8.364], [8.949, 6.874, 13.291], [6.768, 6.92, 7.615], [9.789, 1.638, 8.922], [0.836, 6.633, 6.875], [5.087, 9.932, 17.199], [7.237, 9.408, 7.369], [2.198, 2.089, 11.958], [10.389, 1.727, 10.459], [8.847, 0.685, 15.112], [3.229, 7.18, 5.801], [1.272, 0.677, 5.541], [5.759, 6.284, 10.724], [5.154, 8.399, 12.137], [6.111, 8.609, 9.63], [1.041, 5.47, 20.618], [8.963, 5.513, 20.855], [3.741, 1.88, 20.91], [10.078, 5.414, 24.499], [2.021, 5.42, 24.538], [7.589, 3.672, 22.73], [1.55, 2.284, 17.791], [0.873, 0.164, 24.119], [8.902, 3.741, 19.045], [10.115, 3.663, 22.542], [2.022, 8.913, 24.538], [2.014, 8.45, 16.582], [4.822, 5.426, 24.48], [10.218, 0.265, 20.437], [3.453, 8.918, 23.004], [10.418, 3.742, 20.363], [2.564, 5.4, 18.87], [8.977, 8.884, 20.915], [4.824, 1.925, 24.482], [1.058, 7.004, 18.567], [10.115, 7.166, 22.542], [4.864, 7.17, 22.521], [6.341, 3.759, 18.746], [6.125, 1.599, 20.053], [8.706, 5.421, 23.026], [3.566, 7.276, 18.988], [8.705, 1.921, 23.026], [0.873, 7.166, 24.12], [7.591, 7.173, 22.73], [6.114, 0.174, 24.114], [4.823, 8.923, 24.478], [2.285, 8.871, 18.601], [0.874, 3.665, 24.121], [2.335, 0.166, 22.72], [4.863, 3.669, 22.525], [6.179, 9.095, 20.522], [9.573, 8.582, 16.47], [3.696, 5.325, 20.681], [6.115, 3.672, 24.113], [6.303, 4.656, 15.671], [9.036, 7.226, 18.936], [7.263, 5.423, 24.543], [3.577, 3.5, 18.721], [2.337, 3.669, 22.723], [10.078, 8.922, 24.498], [7.677, 8.865, 19.254], [8.057, 6.45, 12.023], [2.025, 1.915, 24.538], [6.502, 7.164, 18.923], [6.115, 7.173, 24.11], [6.15, 5.375, 20.664], [3.626, 8.943, 20.92], [5.019, 7.195, 20.383], [7.586, 5.413, 19.249], [0.821, 1.884, 19.903], [3.454, 1.918, 23.006], [7.265, 1.925, 24.548], [7.587, 0.175, 22.732], [4.92, 3.588, 20.306], [7.262, 8.924, 24.544], [3.453, 5.42, 23.006], [4.743, 0.14, 20.481], [2.334, 7.168, 22.719], [8.705, 8.924, 23.024], [8.949, 1.95, 20.906], [10.352, 1.95, 16.668], [7.633, 2.034, 17.045], [4.862, 0.171, 22.525], [10.082, 1.915, 24.494], [10.113, 0.162, 22.539], [10.428, 7.156, 20.464], [7.775, 2.064, 19.039], [8.217, 0.499, 12.709], [3.38, 7.24, 15.74], [7.373, 8.68, 15.458], [1.555, 0.194, 17.818], [0.981, 4.082, 18.537], [8.78, 8.468, 13.568], [4.84, 3.171, 16.549], [8.84, 3.635, 15.365], [8.271, 5.664, 17.102], [0.906, 9.071, 20.103], [10.072, 6.785, 17.147], [6.894, 1.458, 11.189], [7.082, 2.372, 13.533], [0.38, 0.142, 12.627], [4.922, 8.473, 16.396], [6.671, 9.741, 17.663], [1.082, 4.264, 14.39], [0.474, 5.574, 15.989], [0.553, 10.22, 15.637], [1.86, 7.568, 12.529], [8.787, 0.184, 19.013]]}, "structure_after_r2SCAN": {"cell_angstrom": [10.5, 10.5, 30.0], "elements": "Si O O O O O Si O O O O O Si Si O Si O O O Si O O O Si O Si Si Si O O Si Si O Si Si Si O O O Si Si O Si O O Si O O O O O Si O Si O O O O Si O Si O Si O O O O O O O O O O O O O O O Hf Hf O O O O O Hf Hf Hf Hf O O O O O O O Hf O Hf Hf O Hf O Hf Hf O O O O O Hf O O O O O O Hf O O O Hf O O Hf Hf O Hf O O Hf O Hf Hf O Hf O O O O O O Hf Hf La Sn La O O O La O O O Sn O O O O O La O La La O", "tags": "110111110011111110000100100001110110001000001000001010101010001011100111111222121221212111212211212222212221112112122112121111122212212211122211111111111111111111111", "positions_angstrom": [[0.58, 1.838, 11.989], [10.367, 6.827, 12.908], [5.498, 1.942, 8.021], [3.548, 7.95, 10.068], [4.647, 3.177, 12.027], [2.23, 5.99, 11.01], [2.493, 6.741, 9.647], [6.986, 4.506, 11.711], [8.62, 5.064, 6.921], [3.021, 6.167, 8.228], [3.247, 6.047, 16.716], [3.977, 0.625, 12.484], [4.607, 9.81, 13.155], [7.709, 5.362, 15.338], [10.313, 2.916, 12.901], [5.08, 7.937, 10.614], [3.347, 9.119, 13.937], [2.45, 4.68, 6.018], [6.457, 4.384, 8.25], [3.416, 8.642, 6.482], [3.221, 0.674, 7.661], [8.07, 5.8, 9.549], [1.993, 8.897, 7.278], [6.089, 3.212, 7.199], [8.103, 6.598, 14.316], [8.752, 9.887, 7.543], [2.376, 6.126, 6.713], [6.188, 8.374, 8.033], [5.011, 3.895, 6.195], [3.806, 1.513, 10.096], [6.31, 3.069, 12.108], [3.665, 1.958, 11.638], [9.232, 0.253, 6.244], [7.169, 5.869, 10.91], [8.71, 2.557, 15.717], [0.744, 7.982, 7.805], [3.233, 3.182, 8.014], [9.786, 8.64, 7.716], [1.092, 7.589, 9.346], [7.53, 5.58, 8.037], [8.826, 3.444, 6.822], [0.48, 1.343, 7.861], [0.002, 1.269, 6.302], [3.533, 9.895, 5.452], [2.252, 3.229, 15.808], [3.462, 3.5, 6.414], [7.404, 2.807, 6.351], [4.726, 8.61, 7.416], [8.807, 0.345, 8.863], [3.287, 2.171, 5.508], [6.028, 10.1, 13.849], [3.953, 1.818, 8.563], [3.966, 10.408, 18.235], [2.821, 0.724, 6.055], [4.6, 1.211, 16.096], [9.991, 2.781, 5.895], [2.561, 6.576, 13.983], [9.069, 2.975, 8.364], [8.857, 7.344, 13.032], [6.768, 6.92, 7.615], [9.789, 1.638, 8.922], [0.836, 6.633, 6.875], [4.899, 10.358, 16.863], [7.237, 9.408, 7.369], [2.126, 2.382, 11.875], [10.351, 1.736, 10.466], [8.777, 1.161, 14.877], [3.229, 7.18, 5.801], [1.272, 0.677, 5.541], [5.647, 6.431, 10.675], [4.986, 8.675, 12.026], [6.084, 8.711, 9.608], [0.763, 5.959, 20.34], [8.676, 5.997, 20.523], [3.48, 2.35, 20.57], [9.794, 5.897, 24.151], [1.737, 5.903, 24.191], [7.305, 4.155, 22.383], [1.431, 2.783, 17.555], [0.589, 0.647, 23.771], [8.644, 4.224, 18.708], [9.832, 4.146, 22.194], [1.738, 9.396, 24.191], [1.864, 8.936, 16.362], [4.539, 5.909, 24.132], [9.994, 0.76, 20.091], [3.17, 9.402, 22.656], [10.154, 4.247, 20.036], [2.327, 5.87, 18.55], [8.7, 9.368, 20.59], [4.54, 2.408, 24.134], [0.853, 7.489, 18.3], [9.831, 7.649, 22.195], [4.58, 7.654, 22.174], [6.083, 4.224, 18.403], [5.862, 2.07, 19.689], [8.422, 5.904, 22.679], [3.353, 7.734, 18.685], [8.422, 2.405, 22.678], [0.59, 7.649, 23.773], [7.308, 7.656, 22.383], [5.83, 0.657, 23.766], [4.539, 9.406, 24.13], [2.087, 9.377, 18.386], [0.591, 4.148, 23.773], [2.051, 0.649, 22.373], [4.579, 4.152, 22.178], [5.921, 9.561, 20.191], [9.388, 9.044, 16.225], [3.426, 5.754, 20.336], [5.832, 4.156, 23.766], [6.15, 5.109, 15.319], [8.806, 7.7, 18.608], [6.979, 5.906, 24.195], [3.299, 3.891, 18.372], [2.054, 4.152, 22.376], [9.795, 9.405, 24.15], [7.448, 9.349, 18.939], [7.943, 6.995, 11.761], [1.741, 2.398, 24.19], [6.282, 7.648, 18.582], [5.832, 7.656, 23.763], [5.879, 5.852, 20.307], [3.317, 9.461, 20.548], [4.802, 7.67, 20.036], [7.332, 5.876, 18.905], [0.577, 2.407, 19.66], [3.171, 2.401, 22.659], [6.982, 2.408, 24.201], [7.304, 0.658, 22.384], [4.647, 4.035, 19.944], [6.979, 9.408, 24.196], [3.17, 5.904, 22.658], [4.505, 0.621, 20.134], [2.051, 7.652, 22.371], [8.422, 9.407, 22.677], [8.668, 2.425, 20.565], [10.184, 2.457, 16.471], [7.443, 2.528, 16.72], [4.578, 0.655, 22.177], [9.799, 2.398, 24.147], [9.83, 0.645, 22.192], [10.175, 7.646, 20.15], [7.539, 2.533, 18.711], [8.081, 0.826, 12.622], [3.178, 7.664, 15.537], [7.197, 8.824, 15.308], [1.382, 0.701, 17.673], [0.737, 4.574, 18.239], [8.667, 8.91, 13.383], [4.698, 3.556, 16.161], [8.722, 4.095, 15.068], [8.066, 6.154, 16.766], [0.639, 9.539, 19.848], [9.902, 7.256, 16.873], [6.847, 1.911, 11.115], [6.781, 2.592, 13.567], [0.48, 0.391, 12.753], [4.755, 8.854, 16.16], [6.482, 10.212, 17.33], [0.92, 4.662, 14.169], [0.348, 6.082, 15.734], [0.424, 10.718, 15.33], [1.822, 7.898, 12.3], [8.562, 0.663, 18.684]]}, "run_times": ["melt and quench of 2 cells with the learned potential PET-MAD, 64 runs (165 atoms): 2,073 to 5,273 s each on 4 vCPUs (AMD EPYC, Intel Xeon).", "r²SCAN relaxation, 128 runs (165 atoms): 131 to 2,076 s each on 16 vCPUs (AMD EPYC, Intel Xeon).", "HSE06 single point, 4 runs (165 atoms): 405 to 463 s each on 16 vCPUs (AMD EPYC)."]}